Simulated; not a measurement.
{"formula": "Rb2MgO2", "space_group": "Ibam", "property": "band gap", "method": {"name": "HSE06, without phonons or spin–orbit coupling, but for the values that name the coupling", "program": "dft", "known_error": "In our tests on 150 semiconductors to which it gave 1 to 4 eV, HSE06 missed the measured gap by 0.3 eV on average, and was up to about 1 eV too narrow in ionic ones."}, "notes": ["Coordinates of k are in the reciprocal axes of the conventional cell."], "values": {"band_gap_eV": 3.98, "gap_type": "indirect", "valence_top_at": "zone-boundary point k = (0, 1, 0)", "conduction_bottom_at": "Γ", "least_direct_gap_eV": 4.38, "least_direct_gap_at": "Γ", "band_gap_with_spin_orbit_eV": 3.98}, "structure": {"cell": {"a": 6.291, "b": 10.967, "c": 5.494}, "sites": [["Rb", "8j", 0.1396, 0.345, 0], ["Mg", "4a", 0, 0, 0.25], ["O", "8j", 0.1694, 0.0908, 0]], "relaxed_in": "r²SCAN", "starting_structure": "a calculated one from the Materials Project"}, "ground_state": {"method": "r²SCAN", "program": "dft", "energy_above_hull_meV_per_atom": 3, "band_gap_eV": 3.18, "magnetic_order": "none"}, "notes_on_the_results": {"notes": ["Spin–orbit coupling doesn't change the gap in r²SCAN on this structure, and so is taken not to change HSE06's.", "The remaining notes are on the crystal's structure and ground state.", "The crystal's relaxation began in space group Pbcn with 20 atoms in the primitive cell, and ended within 0.03 Å of the higher symmetry of space group Ibam."]}, "run_times": {"this_property": ["HSE06 single point with band energies (10 atoms, 32 k-points, bands at 3 k-points): 7 s on 16 vCPUs (AMD EPYC).", "r²SCAN+SOC single point with band energies (10 atoms, 72 k-points, with a search for the band edges over many further k-points): 21 s on 16 vCPUs (Intel Xeon).", "Together these used 7.5 vCPU-minutes.", "Of these, the runs added for a study of the band edges with spin–orbit coupling (methods run: r²SCAN+SOC) used 5.6 vCPU-minutes.", "A calculation may also rest on runs that weren't added for it."]}}